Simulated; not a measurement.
{"formula": "Ti8WSb2", "space_group": "Immm", "property": "plasma frequency and Fermi velocity", "method": {"name": "r²SCAN", "program": "The DFT code and BoltzTraP2 26.3.1", "known_error": "In our tests on 28 metals, its plasma frequencies missed the measured ones by 13% in the median and were mostly too high, most of all in the magnets Fe and FeSn, at 1.7 and 2.6 times the measured."}, "notes": ["BoltzTraP2 interpolated the bands from 1178 irreducible k-points. The sums over the Fermi surface are at 300 K, without spin–orbit coupling. The plasma frequency is Drude's, unscreened. All electrons are taken to have one mean free path λ, which isn't calculated. Correlations that make electrons heavier are left out.", "These are the figures of the magnetic order that is given, and can change much with that order."], "caution": "The crystal's structure or ground state is in some doubt; see the notes after the results.", "values": {"plasma_frequency_eV": 1.67, "rms_fermi_velocity_1e5_m_per_s": 1.81, "resistivity_times_mean_free_path_1e-16_ohm_m2": 35.1, "lowest_plasma_frequency_eV": 1.09, "highest_plasma_frequency_eV": 1.95, "resistivity_times_mean_free_path_along_best_axis_1e-16_ohm_m2": 28.1, "resistivity_times_mean_free_path_along_worst_axis_1e-16_ohm_m2": 67.7}, "structure": {"cell": {"a": 4.661, "b": 6.306, "c": 13.449}, "sites": [["Ti", "4g", 0, 0.2504, 0], ["Ti", "4i", 0, 0, 0.1692], ["Ti", "8l", 0, 0.2394, 0.359], ["W", "2b", 0, 0.5, 0.5], ["Sb", "4j", 0.5, 0, 0.3167]], "relaxed_in": "r²SCAN", "starting_structure": "a calculated one from the Alexandria database"}, "ground_state": {"method": "r²SCAN", "program": "dft", "energy_above_hull_meV_per_atom": 90, "magnetic_order": "antiferromagnetic"}, "notes_on_the_results": {"notes": ["The plasma frequency is 1.95 eV along b, 1.83 along a and 1.09 along c, with a root mean square of 1.67. On their own k-mesh, these sums have 0.58 states per eV and atom at the Fermi level.", "The resistivity times λ is 28.1 × 10⁻¹⁶ Ω m² along b, 28.5 along a and 67.7 along c, with a harmonic mean of 35.1.", "The remaining notes are on the crystal's structure and ground state.", "Only some starts reach its moments, and DFT often gives such a metal moments that the real one lacks, so this one's may not be real."]}, "run_times": {"this_property": ["r²SCAN single point with band energies, 8 runs (11 atoms, 480 k-points, spin-polarised): from 38 s (bands at 77 k-points) to 87 s (bands at 320 k-points) on 16 vCPUs (AMD EPYC), summing to 8.9 min.", "BoltzTraP2, band interpolation and Boltzmann transport, 4 runs (11 atoms, 16 bands): from 4 s (77 irreducible k-points) to 13 s (1,178 irreducible k-points) on 4 vCPUs (AMD EPYC), summing to 26 s.", "Together these used 2.4 vCPU-hours."]}}